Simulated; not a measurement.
{"formula": "MnNiCuGa", "space_group": "F-43m", "property": "Bader charges", "method": {"name": "r²SCAN, with Bader's analysis of the density", "program": "our DFT code", "known_error": "In our tests on over 100 crystals, our DFT code's and VASP's mean charges of an element differed by 0.01 e in the median, and by about 0.3 e at most, in perchlorates, where our DFT code's match a calculation with all the electrons."}, "notes": ["A Bader charge is not an oxidation state: in a salt it's usually smaller, and in an alloy it also counts how the atoms share the space.", "Our own script averages the atoms' charges, and gives any maximum of the density on a bond between two like atoms of a non-metal or metalloid to those atoms.", "Electrons between the atoms, as in an electride, count as an atom's unless the density has a maximum there.", "The remaining notes are on the crystal's structure and ground state.", "r²SCAN can give a metal moments that are too large, or that the real one lacks, and can choose the wrong order."], "values": {"mean_charges_e": {"Mn": 0.66, "Ni": -0.51, "Cu": -0.29, "Ga": 0.14}, "mean_basin_volumes_Å3": {"Mn": 11.0, "Ni": 13.2, "Cu": 12.5, "Ga": 13.0}}, "structure": {"cell": {"a": 5.835}, "sites": [["Mn", "4a", 0, 0, 0], ["Ni", "4c", 0.25, 0.25, 0.25], ["Cu", "4d", 0.75, 0.75, 0.75], ["Ga", "4b", 0.5, 0.5, 0.5]], "relaxed_in": "r²SCAN", "starting_structure": "a calculated one from the Open Quantum Materials Database"}, "ground_state": {"method": "r²SCAN", "program": "our DFT code", "energy_above_hull_meV_per_atom": 41, "magnetic_order": "ferromagnetic"}, "run_times": {"this_property": ["Our DFT code, r²SCAN single point with Bader charges (4 atoms, 16×16×16 k-mesh, spin-polarised): 87 s on 4 vCPUs (Intel Xeon)."]}}